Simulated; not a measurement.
{"material": "amorphous Al₇₃Si₁₄Y₁₃ oxide", "family": "silicate glasses and oxynitrides", "design": {"base": "Al", "second": "Y", "second_percent": 13, "third": "Si", "third_percent": 14, "fourth": null, "fourth_percent": 0, "nitrogen": 0}, "nominal_atomic_percent": {"Al": 28.4, "O": 61.09, "Si": 5.45, "Y": 5.06}, "method": "One cell of this glass, which learned potentials quenched from the melt and DFT then relaxed. One cell's values scatter about the glass's. Springs kept the hot anions from pairing. So fast a quench leaves more disorder than a real glass has, and the composition may really crystallise or unmix. VASP then calculated the cells in r²SCAN+rVV10 at one k-point, without spin. A cell counts as relaxed if no force is over 0.15 eV/Å. A learned potential proposes how the ions follow a strain or a field, and directions in which it slides are pinned. That can leave one cell's modulus a fifth too high. The moduli are Voigt's averages, an upper bound. Neighbours are counted within 1.32 times the cation's usual distance to its three nearest anions, and their means are over the cations. The mean bond length averages each kind of bond's median. The formation energy is from the elements' crystals and molecules, whose runs had their own cutoff and k-meshes, with no correction. The electrons' responses are plain r²SCAN's. The spectrum is of independent electrons on a finer mesh, with the empty bands raised by HSE06's shift. Tauc's line is fitted where α is 30,000 to 200,000 per cm, and no gap is given where it ends well below the cells' lowest transitions. The index is at 633 nm, from ε∞ in a finite field, with that spectrum's dispersion.", "check_against_measurements": {"summary": "Against measurements on dense films and bulk glasses of oxides and oxynitrides, this method's mean error, and its root-mean-square error in a change, were: density 1% low and 5% (45 cases); Young's modulus 18% low and 21% (29 cases); index 1% high and 3% (34 cases); dielectric constant κ 3% low and 37% (76 cases); Tauc gap 13% low and 23% (31 cases, and 1 with no value). Over amorphous materials of all sorts, they were 1% high and 2% for 50 bond lengths, and 1% high and 13% for 53 coordination numbers. No formation energy or thermal conductivity was compared.", "properties": {"density": {"bar": "met", "least_change_taken_as_resolved": "12%"}, "Young's modulus": {"bar": "missed, with an error in a change of 21% (23% among films), against a bar of 11% and 64% for predicting no change", "least_change_taken_as_resolved": "26%"}, "refractive index": {"bar": "missed, with an error in a change of 4.1% among films, against a bar of 3.5% and 19% for predicting no change", "least_change_taken_as_resolved": "7%"}, "dielectric constant κ": {"bar": "missed, with an error in a change of 37% (45% among films), against a bar of 15% and 90% for predicting no change", "least_change_taken_as_resolved": "57%"}, "Tauc gap": {"bar": "missed, with an error in a change of 23%, against a bar of 9% and 39% for predicting no change", "least_change_taken_as_resolved": "26%"}, "mean bond length": {"bar": "missed, with an error in a change of 2.7% among films, against a bar of 2% and 22% for predicting no change", "least_change_taken_as_resolved": "4%"}, "mean coordination number": {"bar": "missed, with an error in a change of 13% (15% among films), against a bar of 10% and 69% for predicting no change", "least_change_taken_as_resolved": "17%"}}}, "atoms_in_the_cell": {"Al": 29, "O": 61, "Si": 5, "Y": 5}, "density_g_per_cm3": 3.431, "youngs_modulus_gpa": 151.198, "mean_coordination": 4.718, "mean_bond_length_angstrom": 1.884, "formation_energy_ev_per_atom": -3.284, "bulk_modulus_gpa": 115.532, "shear_modulus_gpa": 58.975, "failures": [], "structure_from_the_learned_potential": {"cubic_cell_side_angstrom": 10.428, "positions_angstrom": {"Al": [[6.189, 0.307, 2.571], [8.712, 0.241, 1.041], [9.539, 3.543, 9.296], [6.56, 1.847, 9.538], [7.888, 5.788, 2.276], [0.586, 6.898, 7.743], [6.716, 4.051, 7.929], [1.788, 2.968, 3.597], [4.28, 2.753, 6.696], [2.812, 0.533, 4.989], [9.967, 6.548, 10.235], [4.254, 7.924, 6.337], [8.482, 5.327, 5.348], [0.0, 10.388, 3.672], [3.701, 9.61, 8.595], [1.968, 6.006, 5.011], [2.241, 7.38, 0.423], [8.084, 7.037, 7.385], [2.683, 8.409, 3.833], [7.314, 2.909, 1.98], [3.583, 9.663, 1.18], [10.315, 2.334, 1.579], [5.352, 10.248, 5.693], [9.404, 9.896, 8.574], [4.702, 2.96, 3.801], [6.74, 9.457, 7.926], [9.356, 2.918, 4.366], [1.615, 4.327, 0.472], [1.038, 4.048, 6.413]], "O": [[3.431, 0.912, 8.921], [6.955, 0.17, 6.497], [7.573, 1.638, 0.746], [2.557, 3.076, 10.012], [6.682, 7.556, 8.549], [9.465, 6.071, 3.076], [5.119, 6.958, 0.011], [7.678, 9.838, 2.174], [6.129, 10.126, 4.163], [9.896, 4.272, 5.359], [7.452, 4.859, 4.001], [1.152, 7.115, 9.385], [1.372, 5.784, 6.656], [7.441, 5.232, 6.865], [5.072, 2.456, 0.06], [10.138, 0.642, 2.001], [8.393, 8.849, 7.613], [4.297, 6.771, 7.706], [10.215, 2.177, 10.24], [0.752, 9.971, 8.568], [0.58, 7.241, 1.266], [5.263, 9.822, 1.431], [3.027, 0.896, 1.066], [3.452, 6.927, 4.966], [6.507, 0.098, 9.273], [9.15, 10.352, 4.975], [1.905, 4.313, 4.679], [5.65, 2.647, 7.85], [6.019, 2.085, 2.906], [9.824, 8.701, 3.199], [9.412, 6.455, 8.428], [10.392, 4.764, 10.348], [2.956, 8.295, 2.082], [0.425, 1.951, 4.135], [6.977, 4.492, 1.393], [5.727, 5.03, 9.007], [8.417, 6.684, 0.688], [9.235, 0.929, 7.545], [1.704, 9.955, 3.915], [4.92, 3.765, 5.377], [6.714, 7.098, 2.728], [7.82, 3.203, 9.037], [2.748, 8.763, 7.374], [8.892, 9.541, 10.191], [1.317, 7.124, 3.828], [3.193, 1.954, 3.821], [8.159, 2.257, 5.426], [2.521, 3.067, 6.967], [5.911, 7.718, 5.572], [5.03, 9.37, 7.389], [1.272, 3.38, 1.959], [4.258, 1.165, 5.939], [2.733, 5.649, 0.626], [0.107, 3.522, 7.854], [3.785, 9.36, 5.003], [3.213, 8.825, 10.085], [1.609, 0.45, 6.369], [8.629, 7.03, 5.669], [8.971, 2.994, 2.611], [0.415, 8.264, 6.617], [4.473, 4.431, 2.857]], "Si": [[1.318, 9.46, 7.108], [0.032, 7.287, 2.804], [3.579, 1.821, 10.307], [8.416, 0.841, 6.124], [5.367, 6.6, 8.861]], "Y": [[4.867, 4.813, 0.746], [5.498, 5.803, 4.419], [7.718, 8.547, 4.269], [1.293, 1.766, 8.332], [6.888, 8.275, 0.664]]}}, "structure_relaxed_by_dft": {"cubic_cell_side_angstrom": 10.429, "positions_angstrom": {"Al": [[6.186, 0.307, 2.572], [8.708, 0.233, 1.043], [9.542, 3.543, 9.295], [6.562, 1.842, 9.544], [7.888, 5.791, 2.278], [0.592, 6.9, 7.748], [6.721, 4.039, 7.928], [1.791, 2.975, 3.593], [4.283, 2.748, 6.703], [2.813, 0.54, 4.984], [9.969, 6.552, 10.241], [4.243, 7.928, 6.344], [8.483, 5.323, 5.353], [0.004, 10.395, 3.67], [3.706, 9.613, 8.598], [1.967, 6.01, 5.009], [2.243, 7.382, 0.423], [8.087, 7.038, 7.388], [2.686, 8.412, 3.836], [7.315, 2.911, 1.976], [3.577, 9.665, 1.182], [10.317, 2.332, 1.571], [5.346, 10.24, 5.693], [9.402, 9.898, 8.578], [4.714, 2.962, 3.808], [6.736, 9.449, 7.927], [9.354, 2.921, 4.362], [1.619, 4.331, 0.474], [1.046, 4.049, 6.416]], "O": [[3.439, 0.914, 8.919], [6.959, 0.148, 6.485], [7.577, 1.636, 0.747], [2.564, 3.084, 10.017], [6.673, 7.555, 8.531], [9.468, 6.067, 3.071], [5.124, 6.951, 0.008], [7.673, 9.838, 2.18], [6.114, 10.12, 4.157], [9.894, 4.266, 5.367], [7.456, 4.861, 4.003], [1.154, 7.117, 9.389], [1.37, 5.787, 6.654], [7.45, 5.226, 6.873], [5.08, 2.46, 0.066], [10.13, 0.643, 2.003], [8.394, 8.846, 7.621], [4.282, 6.767, 7.708], [10.221, 2.176, 10.233], [0.748, 9.976, 8.563], [0.581, 7.247, 1.268], [5.257, 9.828, 1.43], [3.025, 0.899, 1.064], [3.451, 6.932, 4.969], [6.501, 0.092, 9.275], [9.157, 10.358, 4.971], [1.905, 4.318, 4.677], [5.654, 2.635, 7.857], [6.027, 2.085, 2.909], [9.821, 8.708, 3.2], [9.416, 6.46, 8.433], [10.395, 4.766, 10.35], [2.955, 8.292, 2.081], [0.426, 1.956, 4.134], [6.979, 4.496, 1.392], [5.734, 5.024, 9.0], [8.417, 6.69, 0.693], [9.226, 0.927, 7.546], [1.709, 9.963, 3.905], [4.927, 3.765, 5.386], [6.71, 7.099, 2.736], [7.824, 3.2, 9.043], [2.749, 8.767, 7.374], [8.9, 9.534, 10.196], [1.318, 7.132, 3.83], [3.199, 1.961, 3.821], [8.151, 2.257, 5.417], [2.524, 3.066, 6.965], [5.908, 7.728, 5.583], [5.026, 9.37, 7.388], [1.275, 3.375, 1.954], [4.259, 1.166, 5.938], [2.736, 5.654, 0.637], [0.112, 3.526, 7.856], [3.776, 9.36, 5.011], [3.21, 8.826, 10.086], [1.608, 0.454, 6.359], [8.625, 7.027, 5.668], [8.974, 2.989, 2.607], [0.417, 8.262, 6.612], [4.479, 4.432, 2.86]], "Si": [[1.318, 9.465, 7.101], [0.03, 7.291, 2.807], [3.585, 1.826, 10.305], [8.413, 0.841, 6.121], [5.364, 6.592, 8.855]], "Y": [[4.862, 4.808, 0.746], [5.505, 5.817, 4.418], [7.719, 8.556, 4.278], [1.298, 1.769, 8.336], [6.881, 8.272, 0.672]]}}, "run_times": ["melt and quench on the learned potential PET-MAD-S 1.6 (with VASP's single points, to correct its pressure), 6 runs (100 to 103 atoms): 3,390 to 5,311 s each on 4 vCPUs (AMD EPYC, Intel Xeon).", "r²SCAN+rVV10 relaxation in VASP, 6 runs (100 to 103 atoms): 215 to 332 s each on 16 vCPUs (AMD EPYC, Intel Xeon).", "r²SCAN response to a field in VASP, 4 runs (100 to 103 atoms): 648 to 1,501 s each on 16 vCPUs (AMD EPYC, Intel Xeon).", "r²SCAN+rVV10 force constants in VASP, 4 runs (100 to 103 atoms): 502 to 657 s each on 16 vCPUs (AMD EPYC, Intel Xeon).", "r²SCAN+rVV10 elastic constants in VASP, 6 runs (100 to 103 atoms): 524 to 1,007 s each on 16 vCPUs (AMD EPYC, Intel Xeon).", "HSE06 levels in VASP, 4 runs (100 to 103 atoms): 89 to 166 s each on 16 vCPUs (AMD EPYC, Intel Xeon).", "r²SCAN optical spectrum in VASP, 4 runs (100 to 103 atoms): 446 to 707 s each on 16 vCPUs (AMD EPYC, Intel Xeon)."]}